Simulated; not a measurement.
{"what": "Modifying a surface, as before an etch: O replaced by 2 Cl, on bare bixbyite In₂O₃(111)", "coverage": "3 exchanges in the cell, which is 1.7 per nm², or 3 for each (1×1) cell of the unreconstructed face", "series": "The coverage changes, through 1, 3, 6, 9 and 12 in the cell.", "method": "Plane-wave PAW DFT in our DFT code, with a smooth cutoff centred on 570 eV, a Γ-centred 2×2 mesh, a dipole correction, and Gaussian smearing of 0.02 eV, extrapolated to zero. Slabs and gases were relaxed in r²SCAN+rVV10. RPBE, rev-vdW-DF2 and HSE06 are single points on the r²SCAN+rVV10 structures and lattice, and of those only rev-vdW-DF2 has dispersion. The cell keeps the untreated lattice, so a modified layer can be strained. Energies have no zero-point, thermal or spin–orbit terms, and none is a barrier. Each slab's energy had a search for lower electronic states, spin-polarised ones included (a lighter one in HSE06). Each gas is the lowest of a few shapes, in each functional's own lowest spin, which needn't be the measured ground state.", "starting_surface": "In₄₈O₇₂, over 177.7 Å². The slab was cut from the bulk crystal, with 3 trilayers, of which the lowest is held. Its back is bare and relaxed.", "search": "Basin hopping with short anneals, on the learned potentials PET-MAD-XS and PET-MAD-S (1.6), which have no spin, tried 7,370 structures, with the added atoms on the surface, in its bonds and beneath it. The lowest structures from other starting surfaces and with other added elements were also tried here, first on a learned potential. The surface's own atoms could move, but none was added or lost beyond the exchange, which fixes only the net composition. A structure didn't count if a molecule had come off, if two like added atoms had bonded, if one lay among the held atoms, or if it stood over 6 Å above the starting top. DFT calculated 16 of them and relaxed 7, with PET-MAD-S choosing the optimiser's steps. The lowest in this cell needn't be the real surface's form, nor one that it can reach.", "known_errors": "This surface's values haven't been checked against measurements. On elemental metals, r²SCAN+rVV10 overbound 14 measured adatoms by a mean 12% of their bonds (0.41 eV), and RPBE erred by 5%. Against nine measured enthalpies of reactions among main-group gases, the bare electronic energies were off by a mean 2% (0.16 eV) in r²SCAN+rVV10, 8% in RPBE, 5% in rev-vdW-DF2 and 2% in HSE06. Against four of tungsten's fluorides, which also lack spin–orbit coupling, r²SCAN+rVV10 overbound by a mean 7% (0.9 eV). Removal energies haven't been checked against measurements, and aren't etch rates. They can jump by several eV between coverages, with how well the hole heals. Of about 1,600 whose remaining atoms another calculation also reached, a fifth were over 10% lower with the rest in its lowest known form. RPBE's removal energies can be far below the others'. In one test each on Si, TiN and HfO₂, relaxing the slabs in RPBE at its own volume raised them by 1, 5 and 19% (up to 0.65 eV), which closed under a fifth of that difference. A second search, twice as hard and from another seed, ended over 0.05 eV a cell above or below the first in 3 of 78 plain overlayers, and in 33 of 76 rebuilt layers. Those 33 differed by a median 3% of the mean reaction energy (0.04 eV), and four by over 10%. On the same structures and one k-point, VASP differed from our DFT code by a mean 0.7% in both 173 reaction energies (0.01 eV) and 100 removal energies (0.03 eV).", "lowest_structure_in_r²SCAN+rVV10": "The added atoms lie on the surface, and break none of its back bonds.", "reaction_energies_eV (negative is downhill)": [{"reaction": "O(surface) + 2 HCl(g) → 2 Cl(surface) + H₂O(g)", "mean_from_the_starting_surface": {"r²SCAN+rVV10": -3.1, "RPBE": -2.11, "rev-vdW-DF2": -2.71, "HSE06": -2.78}, "methods_on_its_sign": "they agree", "mean_from_1_to_3_in_the_cell": {"r²SCAN+rVV10": -3.03, "RPBE": -2.05, "rev-vdW-DF2": -2.65, "HSE06": -2.7}}, {"reaction": "O(surface) + Cl₂(g) → 2 Cl(surface) + 1/2 O₂(g)", "mean_from_the_starting_surface": {"r²SCAN+rVV10": -2.54, "RPBE": -1.56, "rev-vdW-DF2": -2.01, "HSE06": -2.12}, "methods_on_its_sign": "they agree"}], "taking_off_an_atom": {"about": "The energy to take one atom of the surface into the gas, alone or with ligands from within 5 Å. PET-MAD-S ranked up to 12 unlike atoms that have enough within that reach, mostly with only their own and the nearest others, and DFT relaxed what the easiest of those left behind. That had no further search, so each value is an upper bound on its reaction's energy in this cell. A lone atom was taken from a modified site. Bonds and moves are net changes, since a like atom can drop into the hole. Only these products were tried.", "from_this_surface": [{"leaves_as": "InCl₃(g)", "its_unpaired_electrons_in_r²SCAN+rVV10": 0, "energy_eV": {"r²SCAN+rVV10": 6.32, "RPBE": 3.1, "rev-vdW-DF2": 5.25, "HSE06": 4.73}, "methods_on_the_sign": "they agree", "bonds_cut": {"In–O": 3, "In–Cl": 6}, "its_ligands": "It had 3 of its 3 ligands already.", "atoms_tried": 4, "largest_move_of_the_rest_Å": 0.4}]}, "the_modified_layer": {"about": "All in r²SCAN+rVV10, as means over each group. For the surface's own atoms, two numbers are the values before and after the modification. Bonds are judged by distance. A back bond joins two of the starting surface's atoms, other than H and terminal groups, and counts as broken once it's 25% longer or another atom has gone into it. ICOHP (more negative for a stronger covalent bond, and not a bond energy) and the bond order ICOBI come from our DFT code's own, still provisional projection, and compare only between bonds of the same elements. Bader's charges are left out where their basins are in doubt. Löwdin's depend on the projection, and show only trends.", "added_atoms": [{"atoms": "3 Cl, bonded to 2 In", "height_over_those_Å": 1.78, "Bader_charge_e": -0.66, "Löwdin_charge_e": -0.29, "Cl–In": {"length_Å": 2.644, "ICOHP_eV": -3.04, "ICOBI": 0.42}}, {"atoms": "3 Cl, bonded to 3 In", "height_over_those_Å": 1.69, "Bader_charge_e": -0.62, "Löwdin_charge_e": -0.19, "Cl–In": {"length_Å": 2.673, "range_Å": [2.64, 2.74], "ICOHP_eV": -2.62, "ICOBI": 0.35}}], "lowest_and_highest_added_atom_over_the_starting_top_Å": [0.67, 0.86], "mean_distance_to_the_nearest_like_added_atom_Å": {"Cl": 3.56}, "the_surface's_atoms": [{"atoms": "6 In, bonded to 1 Cl of the added atoms", "rise_Å": -0.01, "Bader_charge_e": [1.92, 1.93], "change_of_Löwdin_charge_e": -0.06, "back_bonds_an_atom": {"before": 5.5, "kept": 5.0, "lost_in_the_exchange": 0.5}, "kept_back_bonds": {"to": "O", "length_Å": [2.196, 2.186], "ICOHP_eV": [-3.48, -3.52], "ICOBI": [0.432, 0.427]}}, {"atoms": "3 In, bonded to 2 Cl of the added atoms", "rise_Å": 0.13, "Bader_charge_e": [1.89, 1.9], "change_of_Löwdin_charge_e": -0.11, "back_bonds_an_atom": {"before": 5.0, "kept": 4.0, "lost_in_the_exchange": 1.0}, "kept_back_bonds": {"to": "O", "length_Å": [2.153, 2.158], "ICOHP_eV": [-3.72, -3.71], "ICOBI": [0.46, 0.447]}}, {"atoms": "1 In, bonded to 3 Cl of the added atoms", "rise_Å": -0.26, "Bader_charge_e": [1.94, 1.86], "change_of_Löwdin_charge_e": -0.21, "back_bonds_an_atom": {"before": 6.0, "kept": 3.0, "lost_in_the_exchange": 3.0}, "kept_back_bonds": {"to": "O", "length_Å": [2.265, 2.102], "ICOHP_eV": [-2.72, -4.24], "ICOBI": [0.313, 0.513]}}], "broken_back_bonds_in_the_cell": 0}, "levels_eV": {"about": "The edges are the highest filled and lowest empty levels on the mesh, from the vacuum over the top face. The whole slab's are often states of its untreated back. They are a thin slab's, which may be surface states, and aren't the bulk's ionisation energy or electron affinity.", "edges": {"r²SCAN+rVV10": {"before": {"whole_slab": [-6.5, -5.09]}, "after": {"whole_slab": [-7.11, -5.62]}}, "HSE06": {"before": {"whole_slab": [-7.18, -4.8]}, "after": {"whole_slab": [-7.86, -5.38]}}}, "rise_of_the_vacuum_level_over_the_held_atoms'_potential": {"r²SCAN+rVV10": 0.62, "RPBE": 0.64, "rev-vdW-DF2": 0.56, "HSE06": 0.68}}, "other_structures": {"others_that_r²SCAN+rVV10_relaxed_to_within_0.01_to_0.2_eV_a_cell": 0, "some_with_other_sites_or_bonds (which needn't be the next lowest)": [{"r²SCAN+rVV10_energy_above_this_one_eV_a_cell": 0.36, "added_atoms": "4 Cl bonded to 3 In; 2 Cl bonded to 2 In. Broken bonds of the surface's own: 0."}, {"r²SCAN+rVV10_energy_above_this_one_eV_a_cell": 1.11, "added_atoms": "4 Cl bonded to 3 In; 2 Cl bonded to 2 In. Broken bonds of the surface's own: 3. New ones: 1."}]}, "structure": {"about": "Relaxed in r²SCAN+rVV10, in Cartesian Å, and without its 59 deepest atoms.", "cell": [[14.324, 0.0, 0.0], [-7.162, 12.405, 0.0], [0.0, 0.0, 27.0]], "added": ["Cl 2.11 4.93 10.81", "Cl 1.83 11.77 10.81", "Cl -3.95 8.11 10.81", "Cl 5.43 11.36 10.62", "Cl -0.04 2.01 10.62", "Cl -5.40 11.43 10.62"], "others": ["O 10.83 2.29 9.59", "O 6.92 8.24 9.58", "O 3.72 1.87 9.58", "O 5.50 5.27 9.44", "O 8.97 5.00 9.44", "O 7.00 2.13 9.44", "O -1.97 5.04 9.42", "O -1.81 11.58 9.42", "O 3.77 8.18 9.42", "In 10.82 0.20 9.11", "In 1.93 2.93 9.11", "In 8.73 9.27 9.11", "In 7.33 6.25 9.03", "In 8.91 2.93 9.03", "In 5.24 3.22 9.03", "In 7.22 0.02 8.94", "In 3.56 6.14 8.94", "In 10.69 6.24 8.94", "In 7.16 12.40 8.91", "In -1.73 3.07 8.75", "In -3.63 12.36 8.75", "In 5.36 9.37 8.75", "In -1.80 9.65 8.64", "In 2.10 9.13 8.63", "In -0.30 6.02 8.63", "O 0.34 10.21 8.44", "O 1.51 7.00 8.44", "O -1.86 7.59 8.43", "O 3.67 10.69 8.15", "O 0.26 3.88 8.15", "O -3.94 10.23 8.15", "O 9.12 7.46 8.14", "O 9.06 0.77 8.14", "O 3.30 4.16 8.14", "O 12.67 0.93 8.01", "O 1.64 0.96 8.01", "O 7.18 10.50 8.01", "O 7.05 6.05 6.94", "O 8.87 3.27 6.94", "O 5.55 3.09 6.94", "O 10.86 5.87 6.73", "O 3.80 6.47 6.73", "O 6.82 0.06 6.73", "O 12.38 3.36 6.58", "O 3.88 0.00 6.58", "O 5.22 9.04 6.58", "O -1.64 9.57 6.48", "O -0.31 6.20 6.48", "O 1.94 9.04 6.48", "In -2.04 7.42 6.13", "In 0.29 10.46 6.13", "In 1.75 6.92 6.13", "In 8.97 6.95 6.11", "In 3.81 4.30 6.11", "In 8.69 1.16 6.11", "In 3.58 10.36 5.98", "In -3.61 10.32 5.98", "In 0.02 4.12 5.98"]}, "beyond_DFT": {"method": "The RPA is exact exchange and the random-phase approximation's correlation on PBEsol's orbitals, in our DFT code, as single points without spin on the r²SCAN+rVV10 structures, and rSE adds renormalised single excitations. The slabs have one shifted k-point, or 2×2 where that needed a large correction, and 10 Å or more of vacuum, and the response a cutoff of 200 eV, with our DFT code's own corrections for the mesh and that cutoff. A 2×2 mesh moved three such energies by at most 2%, and six with large corrections by 1 to 22% (about 0.02 eV at most). 400 eV moved three on Si(100) by about 1%. These values haven't been checked against measurements.", "k_mesh": "1×1", "reaction": "O(surface) + 2 HCl(g) → 2 Cl(surface) + H₂O(g)", "mean_from_the_starting_surface_eV": {"RPA": -2.77, "RPA+rSE": -2.7}}, "run_times": ["r²SCAN+rVV10 relaxation of the starting surface in our DFT code, with other functionals' single points (120 atoms): 1,735 s on 16 vCPUs (Intel Xeon).", "r²SCAN+rVV10 relaxations of a gas in our DFT code, with other functionals' single points, 5 runs (2 to 4 atoms): 93 to 800 s each on 8 vCPUs (AMD EPYC, Intel Xeon).", "relaxations with the treatment undone, on the learned potential PET-MAD-S (1.6): 146 s on 16 vCPUs (AMD EPYC 9755).", "HSE06 single points in our DFT code, from r²SCAN+rVV10's states, 2 runs (120 to 123 atoms): 53 to 70 s each on one H200.", "basin hopping on the learned potentials PET-MAD-XS and PET-MAD-S (1.6), 2 runs (123 atoms): 1,997 to 2,559 s each on 16 vCPUs (AMD EPYC).", "r²SCAN+rVV10 relaxations of a coverage's candidates in our DFT code, with other functionals' single points (123 atoms): 2,141 s on 16 vCPUs (AMD EPYC).", "relaxations with a learned potential, and not DFT (123 atoms): 1 s on one shared H100.", "r²SCAN+rVV10 relaxations of the surfaces that products leave behind, in our DFT code, with other functionals' single points (119 atoms): 616 s on 16 vCPUs (AMD EPYC).", "the RPA on PBEsol's orbitals, in our DFT code, 2 runs (120 to 123 atoms): 84 to 87 s each on one H200.", "the RPA on PBEsol's orbitals, in our DFT code, 2 runs (2 to 3 atoms): 12 to 14 s each on one H100."]}